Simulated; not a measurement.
{"formula": "RbRuBrCl6", "space_group": "P1", "property": "orbital make-up of the electronic states", "method": {"name": "r²SCAN+rVV10, with Löwdin's projections of the states", "program": "our DFT code", "known_error": "In our tests on 61 crystals, our DFT code and VASP agreed within 0.05 eV on a centre and 1 point on a share nine times in ten, but another choice of orbitals often changes a share by 10 to 60% of itself, and typically moves a centre by 0.1 eV, or by 0.3 for an early metal's d and 0.7 for a metal's p."}, "notes": ["Our DFT code projects the states on free atoms' orbitals, made orthogonal by Löwdin's method, and our own script averages over energy, so counts and shares are approximate.", "A shell's centre is the mean energy of the middle 80% of its filled states, over all its element's atoms, and its marks are the means around their 10% and 90% points. Its count includes its share of the bonds, so a formally empty shell has one too.", "Energies are from the valence-band top, and states are counted down to −12 eV, or −17 for Rb 4p, Br 4p and Cl 3p. A shell may have gaps between its marks, so its centre is a mean and needn't be a level. Weight in a distant band can pull a mark far out, and the centre too.", "The shares of the highest filled and the lowest empty state are means over any states that are degenerate with them. Those within 0.3 eV can differ, since a flatter band nearby can outweigh that state.", "The rest of the states lies in shells that aren't named, such as most elements' outer s, or in no orbital, as between the atoms. Most metals' empty p shells aren't projected on, so their neighbours' counts and shares take in part of that weight.", "These states are calculated without spin–orbit coupling, which would split Br 4p and Rb 4p.", "The remaining notes are on the crystal's structure and ground state.", "Without a U, the gap in r²SCAN+rVV10 of a compound with moments on an open d shell can be several times too narrow.", "r²SCAN+rVV10 can choose the wrong magnetic order, or give one to a crystal that really has none."], "caution": "The crystal's structure or ground state is in some doubt; see the notes after the results.", "values": {"filled_shells": {"Rb 4p": {"electrons_per_atom": 6.0, "centre_eV": -9.72, "lower_mark_eV": -9.8, "upper_mark_eV": -9.7}, "Ru 4d": {"electrons_per_atom": 6.3, "centre_eV": -3.48, "lower_mark_eV": -5.2, "upper_mark_eV": -0.6}, "Br 4p": {"electrons_per_atom": 4.9, "centre_eV": -2.76, "lower_mark_eV": -6.2, "upper_mark_eV": -1.2}, "Cl 3p": {"electrons_per_atom": 5.3, "centre_eV": -2.85, "lower_mark_eV": -5.1, "upper_mark_eV": -1.2}}, "shares_within_0.3_eV_of_the_valence_band_top_percent": {"Ru 4d": 55, "Cl 3p": 40, "Br 4p": 4, "the rest": 2}, "shares_within_0.3_eV_of_the_conduction_band_bottom_percent": {"Ru 4d": 64, "Cl 3p": 33, "Br 4p": 2, "the rest": 2}, "shares_of_the_highest_filled_state_percent": {"Ru 4d": 58, "Cl 3p": 39, "Br 4p": 1, "the rest": 2}, "shares_of_the_lowest_empty_state_percent": {"Ru 4d": 60, "Cl 3p": 34, "Br 4p": 3, "the rest": 3}}, "structure": {"cell": {"a": 6.88, "b": 6.951, "c": 6.731, "alpha": 68.05, "beta": 59.77, "gamma": 74.29}, "sites": [["Rb", "1a", 0, 0, 0], ["Ru", "1a", 0.3029, 0.3166, 0.1737], ["Br", "1a", 0.5485, 0.8231, 0.6122], ["Cl", "1a", 0.0086, 0.1231, 0.4734], ["Cl", "1a", 0.1104, 0.4587, 0.946], ["Cl", "1a", 0.1688, 0.5872, 0.338], ["Cl", "1a", 0.4799, 0.0363, 0.0226], ["Cl", "1a", 0.5107, 0.1947, 0.4059], ["Cl", "1a", 0.627, 0.4875, 0.8544]], "relaxed_in": "r²SCAN+rVV10", "starting_structure": "a calculated one from the Alexandria database"}, "ground_state": {"method": "r²SCAN+rVV10", "program": "our DFT code", "energy_above_hull_meV_per_atom": 55, "magnetic_order": "antiferromagnetic"}, "notes_on_the_results": {"notes": ["The highest energy at which Rb 4p holds most of the states is −9.65 eV, and the next band begins 3.15 eV above that.", "The remaining notes are on the crystal's structure and ground state.", "The crystal's relaxation moved far from the starting structure.", "The ground state leaves out spin–orbit coupling, which is strong on Ru, and can change or remove the moments, and with them the order and any gap."]}, "run_times": {"this_property": ["Our DFT code, r²SCAN+rVV10 single point with density of states (18 atoms, 60 k-points, 432-point k-mesh for the density of states, spin-polarised): 3.7 min on 16 vCPUs (Intel Xeon)."]}}